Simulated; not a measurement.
{"material": "monolayer PbI₂ on AuIn₂(111)", "family": "contacts to monolayer semiconductors", "design": {"channel": "PbI2", "contact": "AuIn2", "face": null}, "system": "monolayer PbI₂ on AuIn₂(111)", "channel": "PbI₂", "contact": "AuIn₂", "contact_structure": "fluorite", "contact_face": "(111)", "method": "One unstrained sheet on a slab of the contact, relaxed in r²SCAN+rVV10 by our DFT code, with 0.1 eV of Gaussian smearing, from a structure that the learned potential PET-MAD had chosen and relaxed. The Fermi level and the electrostatic potential are from r²SCAN+rVV10 single points in our DFT code. The work of separation is from r²SCAN+rVV10 single points on the whole and its two parts, in our DFT code. The free sheet's HSE06 band edges, from our DFT code, with spin–orbit shifts from HSE06 runs with and without the coupling in our DFT code, are placed by the electrostatic potential at the sheet's innermost atoms. The values are the cells' weighted mean. The check against measurements used spin–orbit shifts from r²SCAN+rVV10 in VASP, and wasn't repeated with the shifts that are used here.", "check_against_measurements": {"summary": "Against published spectra of 18 monolayers on clean conductors (such as those of Bruix et al.), hole barriers were 0.20 eV off (root mean square, and 0.64 at worst), and the change from one channel to another 0.13 eV off, while three monolayer transistors' electron barriers (Xing et al. and Liu et al.) were 0.16 to 0.63 eV under the calculated ones. The change from one contact to another is much less sure: in those spectra it was 0.23 eV off, no better than predicting no change (0.20), and in devices, mostly of thicker flakes that were calculated as one sheet, it was 0.34 eV off against 0.42, a gain that rests on one laboratory's series, with only 5 of 14 large calculated changes measured at half their size or more. One more measured contact gave no result, as its relaxation didn't settle. A later comparison, with one spectrum each of MoSSe, WSSe, PtTe₂, phosphorene, arsenene and PbI₂ (such as that of Sakano et al.), was worse: their hole barriers were 0.38 eV off (0.73 for phosphorene), and a change of channel 0.41 eV, against 0.73 for predicting none. Beyond those, only the dichalcogenides of Mo and W, PtSe₂, InSe and GaSe were compared. The other properties, the metallic compounds and most of the other contacts weren't.", "properties": {"electron barrier": {"bar": "missed, with an error of 0.23 eV in a change of contact in spectra, against 0.20 for predicting no change, though it met the bar in devices and, over all the spectra, for a change of channel", "least_change_taken_as_resolved": "0.45 eV"}, "hole barrier": {"bar": "missed, with an error of 0.23 eV in a change of contact in spectra, against 0.20 for predicting no change, though it met the bar in devices and, over all the spectra, for a change of channel", "least_change_taken_as_resolved": "0.45 eV"}}, "failed": {"a barrier's change between two contacts, against spectra": "an error in a change of 0.23 eV, against a bar of 0.40 and 0.20 for predicting no change, though it beat that against devices"}}, "limits": "This is an ideal, clean and static contact to an undoped sheet, unlike a metal that is evaporated straight onto one. The free sheet's edges are moved rigidly, which leaves out the contact's screening of the gap and the mixing of their states. Barriers read from transistors can be far lower. Only pure Fe, Co and Ni have spin, and no charge density wave is looked for, though a contact's free top layer can relax into one. The sheet can shift one thin slab's work function by up to about 0.3 eV.", "caution": "Some of these results are doubtful; see the notes after them.", "definitions": "The electron barrier is the sheet's conduction edge less the Fermi level, and the hole barrier the Fermi level less its valence edge. The spacing is between the two facing planes of atoms. The work of separation parts the two without letting either relax.", "free_sheet": {"structure": "1T", "lattice_A": [4.556, 4.556], "ionisation_energy_eV": 6.732, "electron_affinity_eV": 4.278}, "values": {"electron_barrier_eV": -0.142, "hole_barrier_eV": 2.596, "work_function_of_slab_underside_eV": 4.23, "vacuum_level_change_on_adding_sheet_eV": -0.117, "rigid_work_of_separation_J_per_m2": 0.294, "spacing_between_outer_planes_A": 2.899}, "cells": [{"contact_thickness": "9 planes", "contact_strains": [-0.0131, -0.0131], "area_A2": 17.97, "weight": 0.5, "values": {"electron_barrier_eV": -0.118, "hole_barrier_eV": 2.572, "work_function_of_slab_underside_eV": 4.256, "vacuum_level_change_on_adding_sheet_eV": -0.117, "rigid_work_of_separation_J_per_m2": 0.29, "spacing_between_outer_planes_A": 2.915}, "largest_force_eV_per_A": 0.002, "structure_from_learned_potential": {"cell_A": [[4.556, 0.0, 0.0], [-2.278, 3.945, 0.0], [0.0, 0.0, 30.343]], "symbols": ["I", "Pb", "I", "In", "Au", "In", "In", "Au", "In", "In", "Au", "In"], "positions_A": [[2.322, 3.928, 23.343], [2.318, 6.559, 21.461], [4.602, 5.239, 19.538], [-0.002, -0.0, 16.74], [0.003, 2.63, 15.799], [2.278, 1.315, 14.724], [0.0, 2.63, 12.886], [2.278, 1.315, 11.849], [0.0, 0.0, 10.813], [2.278, 1.315, 8.964], [0.0, 0.0, 7.891], [0.0, 2.63, 7.0]]}, "structure_after_dft": {"cell_A": [[4.556, 0.0, 0.0], [-2.278, 3.945, 0.0], [0.0, 0.0, 30.343]], "symbols": ["I", "Pb", "I", "In", "Au", "In", "In", "Au", "In", "In", "Au", "In"], "positions_A": [[2.305, 3.933, 23.418], [2.306, 6.563, 21.53], [4.582, 5.248, 19.625], [0.001, -0.0, 16.71], [0.001, 2.63, 15.7], [2.278, 1.315, 14.692], [0.0, 2.63, 12.838], [2.278, 1.315, 11.825], [0.0, 0.0, 10.809], [2.278, 1.315, 8.959], [0.0, 0.0, 7.946], [0.0, 2.63, 6.937]]}}, {"contact_thickness": "12 planes", "contact_strains": [-0.0131, -0.0131], "area_A2": 17.97, "weight": 0.5, "values": {"electron_barrier_eV": -0.166, "hole_barrier_eV": 2.62, "work_function_of_slab_underside_eV": 4.204, "vacuum_level_change_on_adding_sheet_eV": -0.117, "rigid_work_of_separation_J_per_m2": 0.299, "spacing_between_outer_planes_A": 2.884}, "largest_force_eV_per_A": 0.003, "structure_from_learned_potential": {"cell_A": [[4.556, 0.0, 0.0], [-2.278, 3.945, 0.0], [0.0, 0.0, 34.227]], "symbols": ["I", "Pb", "I", "In", "Au", "In", "In", "Au", "In", "In", "Au", "In", "In", "Au", "In"], "positions_A": [[4.588, -0.018, 27.227], [4.586, 2.613, 25.346], [6.87, 1.294, 23.424], [-0.003, -0.0, 20.628], [0.001, 2.63, 19.684], [2.278, 1.315, 18.612], [0.0, 2.63, 16.76], [2.278, 1.315, 15.741], [0.0, 0.0, 14.707], [2.278, 1.315, 12.872], [0.0, 0.0, 11.841], [0.0, 2.63, 10.82], [0.0, 0.0, 8.959], [0.0, 2.63, 7.889], [2.278, 1.315, 7.0]]}, "structure_after_dft": {"cell_A": [[4.556, 0.0, 0.0], [-2.278, 3.945, 0.0], [0.0, 0.0, 34.227]], "symbols": ["I", "Pb", "I", "In", "Au", "In", "In", "Au", "In", "In", "Au", "In", "In", "Au", "In"], "positions_A": [[4.576, -0.013, 27.291], [4.577, 2.617, 25.403], [6.854, 1.303, 23.497], [0.0, -0.0, 20.614], [0.0, 2.63, 19.59], [2.278, 1.315, 18.565], [0.0, 2.63, 16.738], [2.278, 1.315, 15.704], [0.0, 0.0, 14.724], [2.278, 1.315, 12.827], [0.0, 0.0, 11.849], [0.0, 2.63, 10.811], [0.0, 0.0, 8.991], [0.0, 2.63, 7.956], [2.278, 1.315, 6.935]]}}], "notes_on_the_results": {"notes": ["a negative electron barrier means that there is none, and its size is overstated, by up to 0.62 eV, since in the slab's own method, which has no spin–orbit coupling, that band begins to fill so much later"]}, "run_times": ["starting structure from the learned potential PET-MAD, 2 runs (12 to 15 atoms): 17 s each on 16 vCPUs (Intel Xeon).", "r²SCAN+rVV10 relaxation in our DFT code, 2 runs (12 to 15 atoms): 55 to 161 s each on 16 vCPUs (AMD EPYC, Intel Xeon).", "r²SCAN+rVV10 single point in our DFT code, 2 runs (12 to 15 atoms): 42 to 85 s each on 16 vCPUs (AMD EPYC, Intel Xeon).", "r²SCAN+rVV10 single points on the whole and its two parts in our DFT code, 2 runs (12 to 15 atoms): 69 to 79 s each on 16 vCPUs (Intel Xeon).", "HSE06 run on the free sheet of PbI₂ for its spin–orbit shifts, without the coupling, started from r²SCAN, in our DFT code (3 atoms): 760 s on 16 vCPUs (Intel Xeon).", "HSE06 run on the free sheet of PbI₂ for its spin–orbit shifts, with the coupling, started from r²SCAN, in our DFT code (3 atoms): 3,174 s on 16 vCPUs (Intel Xeon)."]}